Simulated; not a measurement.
{"formula": "CuAlS2", "space_group": "P-4m2", "property": "second-order optical susceptibility", "method": {"name": "r²SCAN perturbation theory to third order, for the electrons at low frequency with the ions held", "program": "The DFT code, with our own scripts for the figures over directions", "known_error": "In our tests on 17 crystals with gaps over 1.5 eV in r²SCAN, a main entry was typically 15% from the one measured with infrared light and at worst 3 times it, in NaNO₂, and small entries were far rougher."}, "notes": ["The response has local fields but no excitons, and keeps r²SCAN's own gap, which is about 2.0 eV on its k-mesh, though a mesh can miss the band edges.", "d is half of χ⁽²⁾, in Voigt's notation with x, y and z along a, b and c. Symmetry, and Kleinman's at low frequency, gives the entries that aren't listed, and all change sign in the inverted crystal.", "A powder's d is Kurtz and Perry's root mean square over orientations, which ignores phase matching. The largest d is a size, without its sign.", "Copper's filled 3d levels lie too high in r²SCAN, which often makes the gap far too narrow, so the electrons' response may be several times too large.", "A direction in square brackets is a lattice vector's.", "The remaining notes are on the crystal's structure and ground state.", "r²SCAN puts Cu's and Ag's filled d levels too high, so such a compound's gap is typically 0.6 to 1.1 eV too narrow, and can close."], "values": {"powder_d_pm_per_V": 6.39, "largest_d_with_pump_and_harmonic_polarised_alike_pm_per_V": 8.72, "light_polarised_for_that_d": "along [201]", "d_pm_per_V": {"d31": 7.55}, "refractive_indices_for_light_polarised": {"across c": 2.411, "along c": 2.489}, "miller_ratio_pm_per_V": 0.053}, "measured": ["Measured on CuAlS2 (chalcopyrite, I-42d): refractive index 2.4."], "structure": {"cell": {"a": 3.709, "c": 5.326}, "sites": [["Cu", "1a", 0, 0, 0], ["Al", "1c", 0.5, 0.5, 0.5], ["S", "2g", 0, 0.5, 0.2529]], "relaxed_in": "r²SCAN", "starting_structure": "a calculated one from the Open Quantum Materials Database"}, "ground_state": {"method": "r²SCAN", "program": "dft", "energy_above_hull_meV_per_atom": 13, "magnetic_order": "none"}, "notes_on_the_results": {"notes": ["Miller's ratio is the powder's d over the cube of the mean linear susceptibility. The run bounds its own numerical error at 0.04 pm/V in an entry of d.", "The remaining notes are on the crystal's structure and ground state.", "The crystal lies 13 meV per atom above another structure of this formula, a measured one (COD 9009930) in space group I-42d."]}, "run_times": {"this_property": ["r²SCAN DFPT Raman tensors and χ⁽²⁾ with their ground state (4 atoms, 180 k-points, 700-point k-mesh for the density and further k-points of its own for the field's response): 27 s on 16 vCPUs (AMD EPYC)."]}}